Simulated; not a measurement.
{"formula": "Li4Cr3Sn5O16", "space_group": "Cm", "property": "orbital make-up of the electronic states", "method": {"name": "r²SCAN+U (U = 1 eV on Cr), with Löwdin's projections of the states", "program": "our DFT code", "known_error": "In our tests on eleven compounds of Cr to Ni, VASP's U, which acts on other orbitals than our DFT code's, gave the d states 1 to 9 points more of the valence edge, in one made the lowest empty state another band's, and moved the d states' centre up by up to 0.4 eV and the anion's p down by up to 0.6 in the five where those were compared, while another choice of orbitals often changes a share by 10 to 60% of itself."}, "notes": ["Our DFT code projects the states on free atoms' orbitals, made orthogonal by Löwdin's method, and our own script averages over energy, so counts and shares are approximate.", "A shell's centre is the mean energy of the middle 80% of its filled states, over all its element's atoms, and its marks are the means around their 10% and 90% points. Its count includes its share of the bonds, so a formally empty shell has one too.", "What a shell has below the lowest energy that is counted, as in the 2s bands of N, O and F, is left out, so its count can be short.", "Energies are from the Fermi level, and states are counted down to −12 eV, or −17 for Sn 5s. A shell may have gaps between its marks, so its centre is a mean and needn't be a level. Weight in a distant band can pull a mark far out, and the centre too.", "The U lowers the filled states of the shell that it acts on and raises the empty ones, so these figures depend on its size.", "Densities of states are of both spins, and are converged to about 5%, except beside narrow peaks and in dips. Those at the Fermi level are averaged over about 0.1 eV, so beside a steep edge they take in its tail.", "The rest of the states lies in shells that aren't named, such as most elements' outer s, or in no orbital, as between the atoms. Most metals' empty p shells aren't projected on, so their neighbours' counts and shares take in part of that weight.", "These states are calculated without spin–orbit coupling, which would split Sn 5p.", "The remaining notes are on the crystal's structure and ground state.", "r²SCAN+U can choose the wrong magnetic order, or give one to a crystal that really has none."], "caution": "The crystal's structure or ground state is in some doubt; see the notes after the results.", "values": {"filled_shells": {"Cr 3d": {"electrons_per_atom": 4.1, "centre_eV": -4.59, "lower_mark_eV": -7.7, "upper_mark_eV": -3.0}, "Sn 5s": {"electrons_per_atom": 0.7, "centre_eV": -9.62, "lower_mark_eV": -10.7, "upper_mark_eV": -4.3}, "Sn 5p": {"electrons_per_atom": 0.9, "centre_eV": -7.45, "lower_mark_eV": -8.6, "upper_mark_eV": -5.6}, "O 2p": {"electrons_per_atom": 5.1, "centre_eV": -6.04, "lower_mark_eV": -8.6, "upper_mark_eV": -4.4}}, "states_at_the_fermi_level_per_eV_per_atom": 0.022, "mean_states_per_eV_per_atom_in_ranges_from_the_fermi_level": {"−1.5 to 0 eV": 0.024, "−0.3 to 0 eV": 0.086, "0 to 0.3 eV": 0.065, "0 to 1.5 eV": 0.24}, "shares_at_the_fermi_level_percent": {"Cr 3d": 36, "O 2p": 24, "Sn 5s": 20, "Sn 5p": 3, "the rest": 17}, "states_at_the_fermi_level_per_eV_per_atom_of_its_element": {"Cr 3d": 0.074, "Sn 5s": 0.025, "Sn 5p": 0.004, "O 2p": 0.009}}, "structure": {"cell": {"a": 10.51, "b": 6.111, "c": 9.788, "beta": 90.27}, "sites": [["Li", "2a", 0, 0, 0], ["Li", "2a", 0.0025, 0, 0.4905], ["Li", "2a", 0.3202, 0, 0.3923], ["Li", "2a", 0.657, 0, 0.9074], ["Cr", "2a", 0.1576, 0, 0.718], ["Cr", "4b", 0.0749, 0.2555, 0.2153], ["Sn", "2a", 0.32, 0, 0.9989], ["Sn", "2a", 0.6488, 0, 0.4879], ["Sn", "2a", 0.8214, 0, 0.2154], ["Sn", "4b", 0.4041, 0.2474, 0.7178], ["O", "2a", 0.1524, 0, 0.1049], ["O", "2a", 0.3179, 0, 0.6067], ["O", "2a", 0.4735, 0, 0.8471], ["O", "2a", 0.5062, 0, 0.3306], ["O", "2a", 0.6528, 0, 0.1095], ["O", "2a", 0.8285, 0, 0.5968], ["O", "2a", 0.9947, 0, 0.3086], ["O", "2a", 0.9939, 0, 0.8176], ["O", "4b", 0.0699, 0.2399, 0.6017], ["O", "4b", 0.2273, 0.2739, 0.3393], ["O", "4b", 0.2491, 0.2235, 0.8475], ["O", "4b", 0.4123, 0.258, 0.0981]], "relaxed_in": "r²SCAN+U (U = 1 eV on Cr)", "starting_structure": "a calculated one from the Materials Project"}, "ground_state": {"method": "r²SCAN+U", "program": "our DFT code", "energy_above_hull_meV_per_atom": 63, "magnetic_order": "antiferromagnetic"}, "notes_on_the_results": {"notes": ["Within 1.5 eV of the Fermi level the density of states, per eV and atom and averaged over about 0.1 eV, is highest (0.45) at +1.05 eV. Unaveraged, it is under 0.002, as in a gap or a very light band, from about −2.77 to −0.83 eV.", "The remaining notes are on the crystal's structure and ground state.", "The electrons with a U may settle in several states, and this is the lowest that a search found in this cell.", "The crystal comes out as a metal with its U, which suits insulators: a U favours moments, and an order of charges or orbitals that would open a gap can be missed."]}, "run_times": {"this_property": ["Our DFT code, r²SCAN+U single point with density of states (56 atoms, 100 k-points, 847-point k-mesh for the density of states, spin-polarised): 42 min on 16 vCPUs (Intel Xeon)."]}}